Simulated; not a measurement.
{"formula": "Ca2PuO4", "space_group": "Pbam", "property": "Bader charges", "method": {"name": "r²SCAN+U (U = 1 eV on Pu), with Bader's analysis of the density", "program": "our DFT code", "known_error": "In our tests on over 100 crystals, our DFT code's and VASP's mean charges of an element differed by 0.01 e in the median, and by about 0.3 e at most, in perchlorates, where our DFT code's match a calculation with all the electrons."}, "notes": ["A Bader charge is not an oxidation state: in a salt it's usually smaller, and in an alloy it also counts how the atoms share the space.", "Our own script averages the atoms' charges, and gives any maximum of the density on a bond between two like atoms of a non-metal or metalloid to those atoms.", "The values leave out spin–orbit coupling.", "The remaining notes are on the crystal's structure and ground state.", "r²SCAN+U can choose the wrong magnetic order, or give one to a crystal that really has none."], "caution": "The crystal's structure or ground state is in some doubt; see the notes after the results.", "values": {"mean_charges_e": {"Ca": 1.57, "Pu": 2.36, "O": -1.37}, "mean_basin_volumes_Å3": {"Ca": 12.1, "Pu": 16.0, "O": 15.0}}, "structure": {"cell": {"a": 5.804, "b": 9.904, "c": 3.49}, "sites": [["Ca", "4g", 0.0612, 0.3213, 0], ["Pu", "2b", 0, 0, 0.5], ["O", "4g", 0.2399, 0.0413, 0], ["O", "4h", 0.1518, 0.798, 0.5]], "relaxed_in": "r²SCAN+U (U = 1 eV on Pu)", "starting_structure": "a calculated one from the Alexandria database"}, "ground_state": {"method": "r²SCAN+U", "program": "our DFT code", "energy_above_hull_meV_per_atom": 40, "magnetic_order": "antiferromagnetic"}, "notes_on_the_results": {"notes": ["The remaining notes are on the crystal's structure and ground state.", "The ground state's moments on plutonium are the spins alone, without the orbital moments that spin–orbit coupling brings. The real moments on plutonium, and their order, may be quite different, or they may vanish."]}, "run_times": {"this_property": ["Our DFT code, r²SCAN+U single point with Bader charges (28 atoms, 96 k-points, spin-polarised): 34 s on 16 vCPUs (AMD EPYC)."]}}